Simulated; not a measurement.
{"formula": "V2O5", "space_group": "Pmmn", "property": "point defect", "of": {"defect": "interstitial V"}, "method": {"name": "r²SCAN+rVV10 supercell at one k-point, searched from several starting structures in PBEsol, relaxed in VASP, given its energies by single points in our DFT code, corrected for its size, and set against HSE06's band edges", "program": "VASP 6.6.1 for the supercells' structures, with our DFT code for their energies, our DFT code for the band edges and the permittivity, and pydefect 0.10.1 for the correction", "known_error": "This sort of defect wasn't checked systematically, but donors' levels deeper than 0.1 eV were 0.4 eV from measured ones on average, and anion vacancies' 0.6 eV; formation energies were 0.5 eV off for Schottky and Frenkel pairs, nearly all in halides, and a like calculation of neutral oxygen vacancies was 0.8 eV off. All those tests but the oxygen vacancies' had VASP's energies for the supercells, and not our DFT code's. The cells weren't relaxed again in our DFT code, which would usually change the energies only slightly. A capture's relaxation and emission peak are more sensitive to that."}, "notes": ["Charges from +5 to +1 were calculated, in a supercell of 112 atoms whose images lie 11.0 Å apart. There, at one mean-value k-point, away from Γ, VASP relaxed 24 defect structures with PBEsol, and then, with r²SCAN+rVV10, the best at each charge that the defect held. A relaxation stops, often at its first step in the second functional, once it is predicted to gain under 4 meV more in the first or 8 meV in the second, and that gain is counted. One that runs out of steps may have up to 50 meV left. The size correction (after Kumagai and Oba) uses a static permittivity of 5 to 27 by axis.", "The remaining notes are on the crystal's structure and ground state.", "A real form can lie above another if it is made at high pressure or temperature. DFT can also misrank two forms, as r²SCAN puts rutile above anatase, and hcp Co above bcc.", "In our tests on thirteen oxides of pentavalent V, the gap in r²SCAN was from 13% narrower than the measured one to 30% wider, and more often wider."], "caution": "Some of these results are doubtful; see the notes after them.", "structure": {"origin_choice": 2, "cell": {"a": 3.535, "b": 11.564, "c": 4.222}, "sites": [["V", "4e", 0.25, 0.1018, 0.1118], ["O", "2a", 0.25, 0.25, 1.0064], ["O", "4e", 0.25, 0.1032, 0.4852], ["O", "4e", 0.25, 0.5687, 0.9962]], "relaxed_in": "r²SCAN+rVV10", "starting_structure": "a measured one from the Crystallography Open Database"}, "values": {"host_band_gap_eV": 3.26, "stable_charges": [5, 4, 3, 2, 1], "further_charges_may_be_stable": true, "transition_levels": [{"charges": "+5/+4", "above_valence_band_eV": 0.9, "below_conduction_band_eV": 2.37}, {"charges": "+4/+3", "above_valence_band_eV": 1.39, "below_conduction_band_eV": 1.87}, {"charges": "+3/+2", "above_valence_band_eV": null, "below_conduction_band_eV": null}, {"charges": "+2/+1", "above_valence_band_eV": null, "below_conduction_band_eV": null}], "formation_energy_with_fermi_level_at_valence_band_top_eV": {"+5": -7.44, "+4": -6.54, "+3": -5.15, "+2": null, "+1": null}, "formation_energy_with_fermi_level_in_mid_gap_eV": -0.26, "growth_for_these_energies": {"favours_the_defect": "most", "chemical_potentials_from_elements_at_0_K_eV": {"V": -5.98}, "in_equilibrium_with": ["solid V₃O₇ from the Materials Project"]}, "unpaired_electrons": {"+5": 0, "+4": 1, "+3": 2, "+2": 3}, "capture_of_a_carrier": {"charge_before": 4, "captures": "electron", "zero_phonon_line_eV": 1.87, "relaxation_energy_eV": 0.46, "mean_phonon_energy_meV": 71, "huang_rhys_factor": null, "classical_barrier_to_nonradiative_capture_eV": null, "emission_peak_if_radiative_eV": 1.41, "emission_width_at_300_K_eV": 0.45}}, "ground_state": {"method": "r²SCAN+rVV10", "program": "our DFT code", "energy_above_hull_meV_per_atom": 13, "magnetic_order": "none"}, "notes_on_the_results": {"notes": ["Aligned by the mean electrostatic potential, HSE06's valence-band top lies 0.66 eV below r²SCAN+rVV10's, and its conduction-band bottom 0.59 eV above r²SCAN+rVV10's, whose gap is 2.01 eV with the supercell's settings. Unless it is said below, a deep level stays put while those edges move, so its depth changes by that edge's shift.", "The formation energies and levels are from single points in our DFT code with r²SCAN+rVV10, at the same k-point, on the structures that VASP relaxed: the perfect cell's and the defect's at charges of +5, +4, +3 and +2. The elements' energies are our DFT code's too, as the chemical potentials are. The structures, the spins, the orbitals that decide which states count, the band masses and the relaxation that follows a capture are VASP's. So are r²SCAN's own gap and band edges above. Any other structure's energy is VASP's, plus the two codes' difference at the nearest of those charges.", "The level (+2/+1) isn't given: a further electron may well be held like the one before it, but this method can't show how deeply. It isn't known whether the defect can turn negative. At a charge of +2 the electron has a wide orbital made of the band's own states, so that electron's energy is counted from the conduction-band bottom, and moves with it from r²SCAN to HSE06. It isn't clear whether one of its orbitals shifts with a band edge from r²SCAN to HSE06, which leaves its level (+3/+2) unsettled.", "At a charge of +3, with two unpaired electrons and 73% of the atoms' spin on one V, it has 7 O at 1.99 to 2.23 Å, and 4 O atoms have moved 0.6 to 0.8 Å off their sites. At a charge of +2, with three unpaired electrons and 42% of the atoms' spin on one V, it has 7 O at 1.99 to 2.24 Å, and 4 O atoms have moved 0.6 to 0.7 Å towards it. At a charge of +4, with one unpaired electron and 75% of the atoms' spin on one V, it has 7 O at 1.94 to 2.28 Å, and 4 O atoms have moved 0.7 to 0.8 Å towards it. At a charge of +5, it has 6 O at 1.83 to 2.07 Å, and 4 O atoms have moved 0.8 to 0.9 Å towards it.", "From its element at 0 K, whatever else that would form, it costs 5.98 eV less.", "At a charge of +4 the defect can capture an electron from the conduction-band bottom, which frees 1.87 eV. The atoms then move, by 1.8 amu^½ Å in mass-weighted distance, and give 0.46 eV to phonons, so the emission peaks at 1.41 eV. Of that relaxation, 0.12 eV is the correction for the cell's size, mostly for the ions' polarisation beyond it. The motion and its forces are only those within the cell. By the forces that set off that motion, the phonons' mean energy is 71 meV. That makes the band 0.43 eV wide at half its height in the cold, and 0.45 eV at 300 K. The classical barrier to capture and the Huang–Rhys factor are too sensitive to the small forces that were left on the initial structure to be given. Any error in HSE06's gap passes into these energies. Stiff modes rule the phonons' mean energy, so a Huang–Rhys factor made from it would be a lower bound. This isn't the light of a transition within V's own d or f shells, which wasn't calculated. In our tests in GaN, this method's emission peaks were 0.15 to 0.9 eV too low.", "Where V has a partly filled d or f shell, its levels are less sure, since r²SCAN misplaces such a shell. At a charge of +5 the correction for the cell's size is 2.5 eV. It takes the charge as a point, and hasn't been tested here at so high a charge, so what rests on that state is less sure than usual.", "These further numbers aren't settled. A state at a charge of +1 isn't counted, since some of the charge is in a band. If it is counted, then by r²SCAN+rVV10's own states, at +5, +4, +3, +2 and +1, the metastable (+2/+1) lies 0.85 eV below the conduction-band bottom, and (+3/+1) lies 0.65 eV below the conduction-band bottom. A carrier in a wide orbital is counted from its band edge there, and moves with it from r²SCAN to HSE06. The energy of so spread an electron depends on the cell. At its one k-point, the perfect crystal's lowest empty level lies 0.06 eV above the conduction-band bottom.", "Whether a charge more negative than +1 is stable isn't known, since that turns on an energy that this method can't give.", "These numbers aren't settled, and are only for information. With the Fermi level at the valence-band top, the formation energy came out at −2.33 eV at a charge of +2, 0.68 eV or less at +1 and 3.78 eV or less at 0. A bound isn't a run's energy, but that of the next charge with a weakly bound carrier added. Counted from the valence-band top, the runs put the level (+3/+2) at 2.82 eV.", "O₂ is taken as no richer than at 1000 K and 1 bar, and all else is at 0 K. With the Fermi level less than 1.72 eV above the valence-band top its energy is below zero, so it would form until it had pushed the Fermi level back.", "The size correction reaches 2.5 eV, so the energy at a charge of +5 and +4 is less sure. Only its likeliest places were calculated, so a lower one may have been missed. Only the nearest neighbours are listed, so longer bonds may be left out. In such a compound of V, HSE06's gap may be too wide as well as too narrow, and the levels' depths err with it. The edges' error also passes into the formation energies of charged states, and of those with a shallow or localised carrier.", "The remaining notes are on the crystal's structure and ground state.", "The crystal lies 13 meV per atom above another structure of this formula, one from our own calculations in space group P4/n."]}, "run_times": {"this_property": ["Our DFT code, r²SCAN single point, 2 runs (14 atoms): 7 s (48 k-points) and 10 s (224 k-points) on 4 vCPUs.", "Our DFT code, r²SCAN single point with band energies (14 atoms, 48 k-points, bands at 97 k-points): 6 s on 16 vCPUs (AMD EPYC).", "Our DFT code, r²SCAN single point with band energies, 3 runs (14 atoms): from 6 s (48 k-points, bands at 8 k-points) to 9 s (48 k-points, bands at 31 k-points) on 4 vCPUs (Intel Xeon), summing to 23 s.", "Our DFT code, HSE06 single point with band energies (14 atoms, 64 k-points, bands at 3 k-points): 33 s on 16 vCPUs (AMD EPYC).", "Our DFT code, r²SCAN DFPT Γ-point phonons, permittivity and Born charges with their ground state (14 atoms, 100 k-points, further k-points of its own for the field's response): 23 s on 16 vCPUs (AMD EPYC).", "pydefect, finite-size charge corrections, 31 runs: 2 to 5 s each on 4 vCPUs, summing to 1.7 min.", "Our DFT code, r²SCAN+rVV10 single point, 5 runs (1 k-point): from 1.7 min (113 atoms, charged cell) to 4.7 min (113 atoms, spin-polarised, charged cell) on 4 vCPUs (Intel Xeon), summing to 15 min.", "Our DFT code, r²SCAN+rVV10 single point with band energies (14 atoms, 120 k-points, bands at 4 k-points): 22 s on 4 vCPUs (Intel Xeon).", "Its runs, timed or not, include those on the perfect crystal, and any on an element, but not those behind its hull of competing phases."]}}